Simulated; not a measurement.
{"formula": "SrAg2MgF6", "space_group": "P2_1/c", "property": "spin–orbit splittings at the band edges", "method": {"name": "r²SCAN with spin–orbit coupling", "program": "dft", "known_error": "In our tests on 11 semiconductors with no atom heavier than tellurium, r²SCAN's split-off energies were typically 5% under the measured ones (in Carrier and Wei, arXiv:cond-mat/0403409), while its gaps are usually too narrow, and its spin splittings have had only one test against measurement (Sakano et al., arXiv:1205.3005)."}, "notes": ["The bands, and so the gap, were made self-consistent with spin–orbit coupling, with no atom moved.", "The crystal has an inversion, which with time reversal keeps every level twofold, so no band's spins are split.", "Coordinates of k are in the reciprocal axes of the conventional cell.", "The remaining notes are on the crystal's structure and ground state.", "r²SCAN puts Cu's and Ag's filled d levels too high, so such a compound's gap is typically 1 to 2 eV too narrow, and can close."], "values": {"r²SCAN_gap_without_the_coupling_eV": 2.68, "r²SCAN_gap_with_the_coupling_eV": 2.6, "valence_top_at": "zone-boundary point k = (0.5, 0, 0)", "conduction_bottom_at": "Γ", "valence_spin_splitting_meV": 0, "valence_spin_splitting_coefficient_α_eV_Å": 0, "conduction_spin_splitting_meV": 0, "conduction_spin_splitting_coefficient_α_eV_Å": 0}, "structure": {"cell": {"a": 5.778, "b": 5.971, "c": 10.028, "beta": 124.09}, "sites": [["Ag", "4e", 0.2703, 0.0556, 0.7509], ["Sr", "2a", 0, 0, 0], ["Mg", "2d", 0.5, 0, 0.5], ["F", "4e", 0.1578, 0.0559, 0.2779], ["F", "4e", 0.2839, 0.6774, 0.0599], ["F", "4e", 0.4027, 0.2238, 0.0712]], "relaxed_in": "r²SCAN", "starting_structure": "a calculated one from the Alexandria database"}, "ground_state": {"method": "r²SCAN", "program": "dft", "energy_above_hull_meV_per_atom": 65, "magnetic_order": "none"}, "notes_on_the_results": {"notes": ["Without the coupling, neither edge is a threefold level that lies clear of the other bands, so no split-off energy is given."]}, "run_times": {"this_property": ["r²SCAN+SOC single point with band energies (20 atoms, 36 k-points, with a search for the band edges over many further k-points): 21 s on 16 vCPUs (AMD EPYC)."]}}